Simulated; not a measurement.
{"formula": "Rb2SeO3", "space_group": "P321", "property": "Bader charges", "method": {"name": "r²SCAN, with Bader's analysis of the density", "program": "our DFT code", "known_error": "In our tests on over 100 crystals, our DFT code's and VASP's mean charges of an element differed by 0.01 e in the median, and by about 0.3 e at most, in perchlorates, where our DFT code's match a calculation with all the electrons."}, "notes": ["A Bader charge is not an oxidation state: in a salt it's usually smaller, and in an alloy it also counts how the atoms share the space.", "Our own script averages the atoms' charges, and gives any maximum of the density on a bond between two like atoms of a non-metal or metalloid to those atoms.", "The remaining notes are on the crystal's structure and ground state.", "The gap in r²SCAN is typically 20 to 30% too narrow, by our tests."], "structure": {"cell": {"a": 6.361, "c": 7.404}, "sites": [["Rb", "1a", 0, 0, 0], ["Rb", "1b", 0, 0, 0.5], ["Rb", "2d", "1/3", "2/3", 0.1474], ["Se", "2d", "1/3", "2/3", 0.6713], ["O", "6g", 0.1649, 0.3908, 0.7693]], "relaxed_in": "r²SCAN", "starting_structure": "a calculated one from the Open Quantum Materials Database"}, "values": {"mean_charges_e": {"Rb": 0.87, "Se": 1.93, "O": -1.22}, "mean_basin_volumes_Å3": {"Rb": 26.7, "Se": 20.8, "O": 18.5}}, "ground_state": {"method": "r²SCAN", "program": "our DFT code", "energy_above_hull_meV_per_atom": 0, "magnetic_order": "none"}, "run_times": {"this_property": ["Our DFT code, r²SCAN single point with Bader charges (12 atoms, 144 k-points): 20 s on 4 vCPUs (Intel Xeon)."]}}